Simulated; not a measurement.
{"formula": "Fe2V3O8", "space_group": "Cmc2_1", "property": "spontaneous polarisation and its reversal", "method": {"name": "r²SCAN+U (U = 2.5 eV on Fe and 1 eV on V), with a search for a non-polar structure from which the Berry phase could be followed, at 0 K", "program": "The DFT code, with our own scripts for that search", "known_error": "The error of these figures isn't known, since our tests against measurement counted no such run."}, "notes": ["References were sought only in the crystal's primitive cell. An antipolar order that needs a larger cell wasn't tried, and could lie far lower, even below the crystal.", "The remaining notes are on the crystal's structure and ground state.", "In our tests on oxides, the gap in r²SCAN with a U missed measured ones by 0.5 eV on average, and was about as often too wide as too narrow.", "r²SCAN+U can choose the wrong magnetic order, or give one to a crystal that really has none.", "With a U, an order of the d orbitals can distort a crystal far more than it really does."], "caution": "Some of these results are doubtful; see the notes after them.", "structure": {"cell": {"a": 5.958, "b": 9.959, "c": 9.265}, "sites": [["Fe", "4a", 0, 0.1669, 0], ["Fe", "4a", 0, 0.172, 0.3951], ["V", "4a", 0, 0.3468, 0.7209], ["V", "8b", 0.2454, 0.4212, 0.2095], ["O", "4a", 0, 0.0125, 0.8426], ["O", "4a", 0, 0.1741, 0.6021], ["O", "4a", 0, 0.3302, 0.1176], ["O", "4a", 0, 0.494, 0.8291], ["O", "8b", 0.224, 0.2438, 0.8444], ["O", "8b", 0.2498, 0.0827, 0.1063]], "relaxed_in": "r²SCAN+U (U = 2.5 eV on Fe and 1 eV on V)", "starting_structure": "a calculated one from the Materials Project"}, "values": {"spontaneous_polarisation_μC_per_cm2": null, "switching_barrier_upper_bound_meV_per_atom": null, "polar_well_depth_upper_bound_meV_per_atom": null, "ideal_switching_field_upper_bound_MV_per_cm": null, "reference_energy_above_the_crystal_meV_per_atom": null, "reference_structure": {"space_group": "C2/c", "cell": {"a": 7.666, "b": 9.515, "c": 9.932, "beta": 102.45}, "sites": [["Fe", "8f", 0.1089, 0.1426, 0.0283], ["V", "4e", 0, 0.6517, 0.25], ["V", "8f", 0.1804, 0.0668, 0.7594], ["O", "8f", 0.0496, 0.0233, 0.3829], ["O", "8f", 0.082, 0.2258, 0.6411], ["O", "8f", 0.185, 0.4544, 0.835], ["O", "8f", 0.1955, 0.3207, 0.0981]]}}, "ground_state": {"method": "r²SCAN+U", "program": "dft", "energy_above_hull_meV_per_atom": 20, "magnetic_order": "antiferromagnetic"}, "notes_on_the_results": {"notes": ["Those differ slightly, which adds to the error of any difference between the runs, and can by itself fail a check.", "No polarisation or barrier is given. The reference is a non-polar structure halfway to the reversed crystal, but the moments change on the way to it. Each atom is taken straight to a nearby place of its kind in the reversed copy, so routes on which a group turns far, and most on which layers slide, aren't tried.", "Relaxed with its symmetry held, the reference came out 225 meV per atom above the crystal. It is given with its own axes, origin and order of sites.", "With a U this crystal's electrons have several states, which weren't searched again in the reference. That could therefore lie lower, so its energy, the well's depth and the field aren't given as values. Where a reference slides back into the crystal, it is relaxed again from a symmetric filling of the orbitals, which can leave it tens of meV per atom too high.", "The remaining notes are on the crystal's structure and ground state.", "The crystal's relaxation began in space group P6_3mc with 26 atoms in the primitive cell, and didn't keep that symmetry."]}, "run_times": {"this_property": ["r²SCAN+U relaxation, 10 runs (26 atoms, spin-polarised): from 25 s (72 k-points, 2 steps) to 13 min (75 k-points, 31 steps) on 16 vCPUs, summing to 48 min.", "r²SCAN+U single point, 3 runs (26 atoms, spin-polarised): from 73 s (144 k-points) to 2.8 min (168 k-points) on 16 vCPUs, summing to 5.4 min.", "r²SCAN+U relaxation, with its SCF unconverged, 2 runs (26 atoms, spin-polarised): 5.9 min (75 k-points, 1 step) and 6.4 min (60 k-points, 8 steps) on 16 vCPUs (AMD EPYC).", "r²SCAN+U relaxation, stopped by an error (26 atoms, 60 k-points, spin-polarised, 31 steps): 48 min on 16 vCPUs (AMD EPYC).", "r²SCAN+U relaxation, unconverged (26 atoms, 75 k-points, spin-polarised, 30 steps): 1.7 h on 32 vCPUs (Intel Xeon).", "r²SCAN+U single point with band energies, 2 runs (26 atoms, 120 k-points, spin-polarised): 2.4 min (bands at 37 k-points) and 2.8 min (bands at 201 k-points) on 16 vCPUs (AMD EPYC).", "r²SCAN+U single point with Berry-phase polarisation, 7 runs (26 atoms, 75 k-points, spin-polarised): 3.9 to 6.4 min each on 16 vCPUs, summing to 35 min.", "r²SCAN+U single point with Berry-phase polarisation (26 atoms, 75 k-points, spin-polarised): 23 s on 16 vCPUs (AMD EPYC).", "Together these used 96 vCPU-hours."]}}